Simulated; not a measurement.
{"formula": "Ti4PdAl5", "space_group": "P4/mmm", "property": "plasma frequency and Fermi velocity", "method": {"name": "r²SCAN", "program": "The DFT code and BoltzTraP2 26.3.1", "known_error": "In our tests on 28 metals, its plasma frequencies missed the measured ones by 13% in the median and were mostly too high, most of all in the magnets Fe and FeSn, at 1.7 and 2.6 times the measured."}, "notes": ["BoltzTraP2 interpolated the bands from 459 irreducible k-points. The sums over the Fermi surface are at 300 K, without spin–orbit coupling. The plasma frequency is Drude's, unscreened. All electrons are taken to have one mean free path λ, which isn't calculated. Correlations that make electrons heavier are left out.", "These are the figures of the magnetic order that is given, and can change much with that order."], "caution": "The crystal's structure or ground state is in some doubt; see the notes after the results.", "values": {"plasma_frequency_eV": 3.24, "rms_fermi_velocity_1e5_m_per_s": 3.15, "resistivity_times_mean_free_path_1e-16_ohm_m2": 16.2, "lowest_plasma_frequency_eV": 2.48, "highest_plasma_frequency_eV": 3.56, "resistivity_times_mean_free_path_along_best_axis_1e-16_ohm_m2": 13.7, "resistivity_times_mean_free_path_along_worst_axis_1e-16_ohm_m2": 25.7}, "structure": {"cell": {"a": 2.847, "c": 19.417}, "sites": [["Ti", "2g", 0, 0, 0.1884], ["Ti", "2g", 0, 0, 0.3961], ["Pd", "1a", 0, 0, 0], ["Al", "1d", 0.5, 0.5, 0.5], ["Al", "2h", 0.5, 0.5, 0.0877], ["Al", "2h", 0.5, 0.5, 0.2927]], "relaxed_in": "r²SCAN", "starting_structure": "a calculated one from the Alexandria database"}, "ground_state": {"method": "r²SCAN", "program": "dft", "energy_above_hull_meV_per_atom": 16, "magnetic_order": "antiferromagnetic", "kind_of_order_is_decided_in_this_method": false}, "notes_on_the_results": {"notes": ["The plasma frequency is 3.56 eV in the ab plane and 2.48 along c, with a root mean square of 3.24. On their own k-mesh, these sums have 0.64 states per eV and atom at the Fermi level.", "The resistivity times λ is 13.7 × 10⁻¹⁶ Ω m² in the ab plane and 25.7 along c, with a harmonic mean of 16.2.", "The remaining notes are on the crystal's structure and ground state.", "The magnetic order is undecided, since the lowest states are too close to rank with confidence. Only some starts reach its moments, and DFT often gives such a metal moments that the real one lacks, so this one's may not be real."]}, "run_times": {"this_property": ["r²SCAN single point with band energies, 7 runs (20 atoms, 288 k-points, spin-polarised): from 28 s (bands at 40 k-points) to 1.7 min (bands at 320 k-points) on 16 vCPUs (AMD EPYC), summing to 7.5 min.", "BoltzTraP2, band interpolation and Boltzmann transport, 4 runs (20 atoms): from 4 s (24 bands, 40 irreducible k-points) to 10 s (26 bands, 459 irreducible k-points) on 4 vCPUs, summing to 24 s.", "Together these used 2.0 vCPU-hours."]}}